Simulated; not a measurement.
{"material": "rutile TiO₂ with 1 Sc for Ti and 1 P for Ti in 16 formula units, in the lowest arrangement found, stress-free", "wanted": "its energy against competing phases", "series": ["rutile TiO₂ with 1 M for Ti and 1 P for Ti in 16 formula units, in the lowest arrangement found, stress-free: M changes", "rutile TiO₂ with 1 Sc for Ti in 16 formula units, made neutral, in the lowest arrangement found, stress-free: what makes it neutral changes", "rutile TiO₂ with 1 Sc for Ti and 1 M for Ti in 16 formula units, in the lowest arrangement found, stress-free: M changes", "rutile TiO₂ with n times 1 Sc for Ti and 1 P for Ti, in the lowest arrangement found, stress-free: the share changes"], "method": "Plane-wave PAW DFT in VASP 6.6.1 (a patched build, r10 and r13), at 0 K and without spin, in a neutral periodic cell, Ti₁₄ScPO₃₂. It has a cutoff of 600 eV, mostly the GW potentials, a correction for Pulay stress, and 8 k-points, moved a quarter of a step off Γ. The learned potential PET-MAD relaxed all 6 distinct arrangements of the added and missing atoms. It then searched for distortions from 190 shaken starts, and PBEsol relaxed its lowest 6 minima and went on from the lowest. The arrangements had two searches, of which the second and longer favoured symmetric ones, and replaced the first only if PBEsol put it 3 meV per formula unit lower. Each functional relaxed the atoms and the lattice itself, and went on downhill wherever a vibration at Γ was unstable, alone or with a strain, whose stiffness was taken from the learned potential. So only distortions with this cell's period were tried. Each other phase has its own search and relaxations, in a cell and on a k-mesh of its own. The α-PbO₂-type cell had no test of its vibrations in DFT. PBEsol had put another form of the anatase cell, with 2.0% less volume, within 14 meV per formula unit of its own, so r²SCAN+rVV10 and the LDA then relaxed it too. Since the functionals then had different forms of the anatase cell, r²SCAN+rVV10, PBEsol and the LDA each relaxed another functional's form too. That gave no minimum of this phase over 0.5 meV per formula unit below the one that each functional already had, which may be such a form itself. Each functional's values are for the lowest minimum of this phase that it reached, to within 0.5 meV per formula unit, and any force constants that it takes from PBEsol are for PBEsol's own relaxation of that form or of its start. HSE06's energies are for the r²SCAN+rVV10 structures, as PBEsol's on a fine k-mesh plus the hybrid's change from it on a coarse one.", "definitions": "A formula unit is that of the undoped host, TiO₂, with its share of any added or missing atoms. Energies have no zero-point or thermal part, and no surfaces. A cell's framework is the bonds of the cations on Ti's sites, up to 1.3 times each one's mean length. The cell counts as its phase while it keeps most of the ideal framework's bonds, gains few others, and keeps roughly its shape, so it may be tilted, distorted, or rebuilt around a dopant. Coordinations are Hoppe's effective ones.", "known_errors": ["Against measurements, where the first method is judged by marks that were set beforehand.", "The enthalpy from undoped rutile to anatase, brookite and α-PbO₂-type TiO₂, in r²SCAN+rVV10, PBEsol, the LDA and HSE06: 3 changes are off by 169%, 287%, 240% and 305% of their mean size (mark 50%); the sign is right in 0, 0, 0 and 0 of 3 (mark 100%). That misses.", "Every method here puts undoped anatase, brookite and α-PbO₂-type TiO₂ below rutile, though all three are measured to lie above it.", "In four cases, finer k-meshes moved these energies by up to 1.5 meV per formula unit (6% of that difference), and HSE06's by up to 4 meV (1% of that one).", "A doped cell is one arrangement, and not an average over them. So the arrangement, and the cell's shape, can decide the sign of a change, and of a trend with the share.", "The learned potential slightly favours polar forms. Of the first 135 cells that were searched again from another seed, two ended lower, by 1 and 4 meV per formula unit. "], "doubts": ["Some of these results are doubtful; see the notes after them."], "the anatase phase's energy over the rutile one's, in meV per formula unit": {"r²SCAN+rVV10": -15.4, "PBEsol": -59.8, "LDA": -18.2, "HSE06": -108.5, "methods_agree_on_the_sign": "yes"}, "the α-PbO₂-type phase's energy over the rutile one's, in meV per formula unit": {"r²SCAN+rVV10": -42.5, "PBEsol": -23.5, "LDA": -17.5, "HSE06": -29.7, "methods_agree_on_the_sign": "yes"}, "changes": {"from": "rutile TiO₂, stress-free", "the anatase phase's energy over the rutile one's, in meV per formula unit": {"r²SCAN+rVV10": -11.1, "PBEsol": 3.0, "LDA": 16.4, "HSE06": -17.2, "methods_agree_on_the_sign": "no"}, "the α-PbO₂-type phase's energy over the rutile one's, in meV per formula unit": {"r²SCAN+rVV10": -15.9, "PBEsol": -1.1, "LDA": 11.0, "HSE06": -23.5, "methods_agree_on_the_sign": "no"}}, "each_phase_in_r²SCAN+rVV10": {"rutile": {"space_group": "Fmm2", "a_b_c_A": [4.564, 4.564, 2.948], "volume_per_formula_unit_A3": 30.69, "mean_bond_A_and_coordination": {"Ti": [1.949, 5.9], "P": [1.736, 6.0], "Sc": [2.082, 6.0]}, "framework's_bonds": {"ideal": 96, "lost": 0, "new": 0}, "largest_shift_from_an_ideal_site_A": 0.23, "HSE06_gap_eV": 3.32}, "anatase": {"space_group": "P1", "a_b_c_A": [3.832, 3.708, 9.686], "volume_per_formula_unit_A3": 34.41, "mean_bond_A_and_coordination": {"Ti": [1.937, 5.7], "Sc": [2.046, 4.8], "P": [1.555, 4.0]}, "framework's_bonds": {"ideal": 96, "lost": 2, "new": 0}, "largest_shift_from_an_ideal_site_A": 0.6, "HSE06_gap_eV": 3.66}, "α-PbO₂-type": {"space_group": "P1", "a_b_c_A": [4.541, 5.563, 4.863], "volume_per_formula_unit_A3": 30.71, "mean_bond_A_and_coordination": {"Ti": [1.931, 5.3], "Sc": [2.101, 5.8], "P": [1.563, 4.0]}, "framework's_bonds": {"ideal": 96, "lost": 2, "new": 0}, "largest_shift_from_an_ideal_site_A": 0.58, "HSE06_gap_eV": 4.31}}, "notes_on_the_results": {"doubts": ["The anatase cell ends in another form in the LDA than in r²SCAN+rVV10 and PBEsol, so their values are for different structures, in which some distances differ by about 2.2 Å or more, even at one volume."]}, "run_times": ["a search with the learned potential PET-MAD, 3 runs (48 atoms): 214 to 305 s each on 16 vCPUs (AMD EPYC, Intel Xeon).", "a search with the learned potential PET-MAD, 3 runs (48 atoms): 318 to 542 s each on 32 vCPUs (AMD EPYC).", "PBEsol relaxation in VASP, 21 runs (48 atoms): 150 to 1,264 s each on 32 vCPUs (AMD EPYC, Intel Xeon).", "PBEsol forces on displaced atoms in VASP, 36 runs (48 atoms): 999 to 2,902 s each on 32 vCPUs (AMD EPYC, Intel Xeon).", "r²SCAN+rVV10 relaxation in VASP, 9 runs (48 atoms): 704 to 2,065 s each on 32 vCPUs (AMD EPYC, Intel Xeon).", "PBEsol permittivity and Born charges by perturbation theory in VASP, 4 runs (48 atoms): 1,981 to 4,109 s each on 32 vCPUs (AMD EPYC, Intel Xeon).", "r²SCAN+rVV10 forces on displaced atoms in VASP, 14 runs (48 atoms): 492 to 2,520 s each on 32 vCPUs (AMD EPYC, Intel Xeon).", "LDA relaxation in VASP, 7 runs (48 atoms): 323 to 1,240 s each on 32 vCPUs (AMD EPYC, Intel Xeon).", "LDA forces on displaced atoms in VASP, 12 runs (48 atoms): 177 to 1,464 s each on 32 vCPUs (AMD EPYC, Intel Xeon).", "r²SCAN+rVV10 relaxation under constant forces in VASP, 3 runs (48 atoms): 1,230 to 3,027 s each on 32 vCPUs (AMD EPYC).", "r²SCAN+rVV10 levels on a fine mesh in VASP (48 atoms): 943 s on 32 vCPUs (AMD EPYC).", "PBEsol relaxation under constant forces in VASP, 3 runs (48 atoms): 381 to 1,220 s each on 32 vCPUs (AMD EPYC).", "PBEsol levels on a fine mesh in VASP, 4 runs (48 atoms): 756 to 1,401 s each on 32 vCPUs (AMD EPYC, Intel Xeon).", "LDA permittivity and Born charges by perturbation theory in VASP (48 atoms): 2,843 s on 32 vCPUs (Intel Xeon).", "LDA relaxation under constant forces in VASP (48 atoms): 1,029 s on 32 vCPUs (AMD EPYC).", "LDA levels on a fine mesh in VASP (48 atoms): 944 s on 32 vCPUs (AMD EPYC).", "HSE06 single point in VASP, 3 runs (48 atoms): 1,044 to 1,574 s each on 32 vCPUs (AMD EPYC, Intel Xeon).", "dielectric-dependent hybrid single point in VASP (48 atoms): 1,376 s on 32 vCPUs (AMD EPYC)."]}